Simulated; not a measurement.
{"formula": "LiPbSmCl6", "space_group": "P-31c", "property": "electric field gradients and quadrupole couplings", "method": {"name": "r²SCAN+rVV10", "program": "our DFT code", "known_error": "In our tests on 74 crystals, 83 quadrupole couplings of various elements lay typically 10% from the measured ones, and within 25% four times in five, though small ones can be far off."}, "notes": ["The gradients are for atoms at rest. Vzz is the tensor's principal value of largest size. A coupling is the size of eQVzz/h, for the isotope's tabulated quadrupole moment Q (Stone, IAEA, INDC(NDS)-0833, 2021).", "Spin–orbit coupling is left out, which can move the gradients at and beside Pb. In our tests it moved some heavy elements' by next to nothing, and Bi's in Bi₂Se₃ by over half.", "We haven't compared a gradient at Pb with measurement, so the known error doesn't cover it.", "Any hyperfine field from the 4f moments of Sm is left out.", "The remaining notes are on the crystal's structure and ground state.", "Sm is calculated as trivalent, with its 4f electrons held in the core, so their moment and levels are left out. Its PAW file is pslibrary's, regenerated with an added f projector that was set by agreement with VASP.", "Sm's empty 4f level may really lie below the conduction band, and narrow the gap.", "The gap in r²SCAN+rVV10 is usually too narrow, unless a real 4f level lies inside it.", "With spin–orbit coupling a gap in r²SCAN+rVV10 is usually too narrow, so it needn't be nearer the real one than the gap without.", "The ground state's values with spin–orbit coupling are our DFT code's without it, plus the changes that VASP finds in r²SCAN, since our DFT code can't add it with our PAW files that hold 4f electrons in the core."], "caution": "The crystal's structure or ground state is in some doubt; see the notes after the results.", "structure": {"cell": {"a": 6.722, "c": 12.423}, "sites": [["Li", "2c", "1/3", "2/3", 0.25], ["Pb", "2b", 0, 0, 0], ["Sm", "2d", "2/3", "1/3", 0.25], ["Cl", "12i", 0.0153, 0.3638, 0.1301]], "relaxed_in": "r²SCAN+rVV10", "starting_structure": "a calculated one from the Alexandria database"}, "values": {"sites": {"Li": {"Vzz_1e21_V_per_m2": -0.019, "asymmetry": 0.0, "isotope": "7Li", "quadrupole_coupling_size_MHz": 0.018, "highest_NQR_line_MHz": 0.009}, "Pb": {"Vzz_1e21_V_per_m2": 0.126, "asymmetry": 0.0}, "Sm": {"Vzz_1e21_V_per_m2": null}, "Cl": {"Vzz_1e21_V_per_m2": 5.69, "asymmetry": 0.74, "Vzz_axis": "at 56° to its shortest bond (to Li)", "isotope": "35Cl", "quadrupole_coupling_size_MHz": 11.2, "highest_NQR_line_MHz": 6.12}}}, "ground_state": {"method": "r²SCAN+rVV10", "program": "our DFT code", "energy_above_hull_meV_per_atom": 59, "magnetic_order_without_4f_moments": "none"}, "notes_on_the_results": {"notes": ["In 10²¹ V/m², Vzz comes out as +2.73 (asymmetry 0.00) at Sm. That isn't given as a value, since the 4f electrons are frozen as a round shell, which leaves out their own gradient.", "By Löwdin's projections, Cl's p orbital along the axis of Vzz holds 1.76 electrons, and the two across it 1.88 each on average. These counts move charge from anions to cations, so they compare only between sites with like neighbours, and to about 0.03 electron. In our tests an imbalance of under 0.2 electron followed the gradient poorly.", "The remaining notes are on the crystal's structure and ground state.", "The ground state's band edges weren't searched for again with spin–orbit coupling, so its gap with that may be too wide."]}, "run_times": {"this_property": ["Our DFT code, r²SCAN+rVV10 single point with electric field gradients (18 atoms, 108 k-points): 11 s on 16 vCPUs (Intel Xeon).", "Our DFT code, r²SCAN+rVV10 single point (18 atoms, 108 k-points): 19 s on 16 vCPUs (Intel Xeon).", "Together these used 8.0 vCPU-minutes."]}}